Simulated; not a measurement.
{"series": "The ions of PtBrₙ, in the gas", "what_changes": "the number of Br ligands, n", "about": "These values are gathered from the members' own records, and the series may have further members that aren't given here. A pair of members is compared in the methods that have both. The methods disagree on it if two put it in opposite orders, each by more than any stated margin, and it's otherwise too close to tell if one is within that margin. Signs are counted likewise. A percentage is null where the mean size is within the margin. Agreement between methods doesn't show that they're right.", "quantities": [{"quantity": "the vertical ionisation energy, in eV", "methods_and_checks": ["Single points in PySCF, in a triple-zeta basis with diffuse functions (quadruple zeta for CCSD(T)), on ωB97X-D3(BJ) structures, with a shared spin–orbit shift and, unless the value is vertical, zero-point energy. A member may never have been made. The check that follows covers only the members that are marked as within it. On 24 measured vertical ionisation energies of transition metals' compounds (d⁰ and d¹⁰ halides and oxides, metallocenes and two carbonyls), ωB97M-V is off by a mean of 0.22 eV (2.3%), which passes the limit of 5% that was set beforehand, as do its trends."], "members": [{"member": "PtBr", "note": "The spin–orbit shift, which is only rough for a transition metal's ions, is 0.12 eV for this value.", "ωB97M-V": 9.32, "PBE0-D3(BJ)": 9.23, "r²SCAN-D4": 9.09, "B2GP-PLYP-D3(BJ)": 9.33, "CCSD(T)": 9.29}, {"member": "PtBr2", "ωB97M-V": 10.1, "PBE0-D3(BJ)": 9.9, "r²SCAN-D4": 9.95, "B2GP-PLYP-D3(BJ)": 10.09, "CCSD(T)": 10.13}, {"member": "PtBr3", "ωB97M-V": 9.86, "PBE0-D3(BJ)": 9.51, "r²SCAN-D4": 9.26, "B2GP-PLYP-D3(BJ)": 9.8, "CCSD(T)": 9.67}, {"member": "PtBr4", "note": "The singlet of PtBr4 lies too close to its triplet to be sure of its spin.", "ωB97M-V": 9.64, "PBE0-D3(BJ)": 9.65, "r²SCAN-D4": 9.38, "B2GP-PLYP-D3(BJ)": 9.91, "CCSD(T)": 9.87}], "agreement": {"margin": 0.05, "all methods": {"on_each_member's_sign": {"agree": 4, "disagree": 0}, "on_each_pair's_order": {"agree": 5, "disagree": 1}}, "PBE0-D3(BJ) against ωB97M-V": {"on_each_member's_sign": {"agree": 4, "disagree": 0}, "on_each_pair's_order": {"agree": 5, "disagree": 1}, "mean_difference": -0.157, "mean_absolute_difference_as_percent_of_the_mean_size": 1.7, "mean_absolute_difference_in_changes_between_members_as_percent_of_their_mean_size": 46.5}, "r²SCAN-D4 against ωB97M-V": {"on_each_member's_sign": {"agree": 4, "disagree": 0}, "on_each_pair's_order": {"agree": 5, "disagree": 1}, "mean_difference": -0.31, "mean_absolute_difference_as_percent_of_the_mean_size": 3.2, "mean_absolute_difference_in_changes_between_members_as_percent_of_their_mean_size": 53.9}, "B2GP-PLYP-D3(BJ) against ωB97M-V": {"on_each_member's_sign": {"agree": 4, "disagree": 0}, "on_each_pair's_order": {"agree": 5, "disagree": 1}, "mean_difference": 0.0525, "mean_absolute_difference_as_percent_of_the_mean_size": 0.9, "mean_absolute_difference_in_changes_between_members_as_percent_of_their_mean_size": 39.5}, "CCSD(T) against ωB97M-V": {"on_each_member's_sign": {"agree": 4, "disagree": 0}, "on_each_pair's_order": {"agree": 5, "disagree": 1}, "mean_difference": 0.01, "mean_absolute_difference_as_percent_of_the_mean_size": 1.2, "mean_absolute_difference_in_changes_between_members_as_percent_of_their_mean_size": 51.6}}}, {"quantity": "the adiabatic ionisation energy, in eV", "methods_and_checks": ["Single points in PySCF, in a triple-zeta basis with diffuse functions (quadruple zeta for CCSD(T)), on ωB97X-D3(BJ) structures, with a shared spin–orbit shift and, unless the value is vertical, zero-point energy. A member may never have been made. Each ion has the lowest form that any start reached. Other isomers weren't searched for, and may lie lower. The check that follows covers only the members that are marked as within it. On 23 measured adiabatic ionisation energies of transition metals' compounds (small oxides, carbonyls, Cp compounds and three monofluorides), ωB97M-V is off by a mean of 0.22 eV (2.9%), which passes the limit of 5% that was set beforehand, as do its trends."], "members": [{"member": "PtBr", "ωB97M-V": 9.34, "PBE0-D3(BJ)": 9.24, "r²SCAN-D4": 9.11, "B2GP-PLYP-D3(BJ)": 9.32, "CCSD(T)": 9.32}, {"member": "PtBr2", "note": "The methods disagree on the spin of PtBr2⁺: the quartet is lower in PBE0-D3(BJ) and r²SCAN-D4, by up to 0.10 eV. The relaxed PtBr2⁺ is taken as the doublet in every method.", "ωB97M-V": 10.1, "PBE0-D3(BJ)": 10.02, "r²SCAN-D4": 10.03, "B2GP-PLYP-D3(BJ)": 9.88, "CCSD(T)": 10.05}, {"member": "PtBr3", "ωB97M-V": 9.79, "PBE0-D3(BJ)": 9.65, "r²SCAN-D4": 9.52, "B2GP-PLYP-D3(BJ)": 9.5, "CCSD(T)": 9.65}, {"member": "PtBr4", "note": "The methods disagree on the spin of PtBr4⁺: the doublet is lower in ωB97M-V, by up to 0.20 eV. The relaxed PtBr4⁺ is taken as the quartet in every method. The singlet of PtBr4 lies too close to its triplet to be sure of its spin.", "ωB97M-V": 9.41, "PBE0-D3(BJ)": 9.45, "r²SCAN-D4": 9.47, "B2GP-PLYP-D3(BJ)": 9.72, "CCSD(T)": 9.57}], "agreement": {"margin": 0.05, "all methods": {"on_each_member's_sign": {"agree": 4, "disagree": 0}, "on_each_pair's_order": {"agree": 5, "disagree": 1}}, "PBE0-D3(BJ) against ωB97M-V": {"on_each_member's_sign": {"agree": 4, "disagree": 0}, "on_each_pair's_order": {"agree": 6, "disagree": 0}, "mean_difference": -0.07, "mean_absolute_difference_as_percent_of_the_mean_size": 0.9, "mean_absolute_difference_in_changes_between_members_as_percent_of_their_mean_size": 21.1}, "r²SCAN-D4 against ωB97M-V": {"on_each_member's_sign": {"agree": 4, "disagree": 0}, "on_each_pair's_order": {"agree": 5, "disagree": 0, "too_close_to_tell": 1}, "mean_difference": -0.127, "mean_absolute_difference_as_percent_of_the_mean_size": 1.6, "mean_absolute_difference_in_changes_between_members_as_percent_of_their_mean_size": 43.2}, "B2GP-PLYP-D3(BJ) against ωB97M-V": {"on_each_member's_sign": {"agree": 4, "disagree": 0}, "on_each_pair's_order": {"agree": 5, "disagree": 1}, "mean_difference": -0.055, "mean_absolute_difference_as_percent_of_the_mean_size": 2.2, "mean_absolute_difference_in_changes_between_members_as_percent_of_their_mean_size": 75.2}, "CCSD(T) against ωB97M-V": {"on_each_member's_sign": {"agree": 4, "disagree": 0}, "on_each_pair's_order": {"agree": 6, "disagree": 0}, "mean_difference": -0.0125, "mean_absolute_difference_as_percent_of_the_mean_size": 1.0, "mean_absolute_difference_in_changes_between_members_as_percent_of_their_mean_size": 35.0}}}, {"quantity": "the adiabatic electron affinity, in eV", "methods_and_checks": ["Single points in PySCF, in a triple-zeta basis with diffuse functions (quadruple zeta for CCSD(T)), on ωB97X-D3(BJ) structures, with a shared spin–orbit shift and, unless the value is vertical, zero-point energy. A member may never have been made. Each ion has the lowest form that any start reached. Other isomers weren't searched for, and may lie lower. The check that follows covers only the members that are marked as within it. On 36 measured adiabatic electron affinities of transition metals' compounds (mostly oxides and carbonyls, with only two halides), ωB97M-V is off by a mean of 0.20 eV (9.8%), which passes the limit of 12% that was set beforehand, as do its trends."], "members": [{"member": "PtBr", "note": "ωB97M-V is 0.38 eV from CCSD(T) for this value, so the main value is unsure. The spin–orbit shift, which is only rough for a transition metal's ions, is 0.34 eV for this value. Its own record has more doubts.", "ωB97M-V": 2.04, "PBE0-D3(BJ)": 2.16, "r²SCAN-D4": 2.35, "B2GP-PLYP-D3(BJ)": 2.37, "CCSD(T)": 2.41}, {"member": "PtBr2", "ωB97M-V": 3.68, "PBE0-D3(BJ)": 3.42, "r²SCAN-D4": 3.23, "B2GP-PLYP-D3(BJ)": 3.57, "CCSD(T)": 3.62}, {"member": "PtBr3", "ωB97M-V": 4.17, "PBE0-D3(BJ)": 3.9, "r²SCAN-D4": 3.7, "B2GP-PLYP-D3(BJ)": 3.98, "CCSD(T)": 4.12}, {"member": "PtBr4", "note": "The singlet of PtBr4 lies too close to its triplet to be sure of its spin.", "ωB97M-V": 5.04, "PBE0-D3(BJ)": 4.59, "r²SCAN-D4": 4.37, "B2GP-PLYP-D3(BJ)": 4.48, "CCSD(T)": 4.85}], "agreement": {"margin": 0.05, "all methods": {"on_each_member's_sign": {"agree": 4, "disagree": 0}, "on_each_pair's_order": {"agree": 6, "disagree": 0}}, "PBE0-D3(BJ) against ωB97M-V": {"on_each_member's_sign": {"agree": 4, "disagree": 0}, "on_each_pair's_order": {"agree": 6, "disagree": 0}, "mean_difference": -0.215, "mean_absolute_difference_as_percent_of_the_mean_size": 7.4, "mean_absolute_difference_in_changes_between_members_as_percent_of_their_mean_size": 18.1}, "r²SCAN-D4 against ωB97M-V": {"on_each_member's_sign": {"agree": 4, "disagree": 0}, "on_each_pair's_order": {"agree": 6, "disagree": 0}, "mean_difference": -0.32, "mean_absolute_difference_as_percent_of_the_mean_size": 12.7, "mean_absolute_difference_in_changes_between_members_as_percent_of_their_mean_size": 31.2}, "B2GP-PLYP-D3(BJ) against ωB97M-V": {"on_each_member's_sign": {"agree": 4, "disagree": 0}, "on_each_pair's_order": {"agree": 6, "disagree": 0}, "mean_difference": -0.132, "mean_absolute_difference_as_percent_of_the_mean_size": 8.0, "mean_absolute_difference_in_changes_between_members_as_percent_of_their_mean_size": 29.0}, "CCSD(T) against ωB97M-V": {"on_each_member's_sign": {"agree": 4, "disagree": 0}, "on_each_pair's_order": {"agree": 6, "disagree": 0}, "mean_difference": 0.0175, "mean_absolute_difference_as_percent_of_the_mean_size": 4.5, "mean_absolute_difference_in_changes_between_members_as_percent_of_their_mean_size": 17.8}}}, {"quantity": "the peak of the total cross section for ionisation by electrons, in Å²", "methods_and_checks": ["The binary-encounter-Bethe (BEB) model, on PySCF's Hartree–Fock orbitals with its threshold moved to DFT's ionisation energy, or on G₀W₀'s levels from ωB97X-D3(BJ). Both have core potentials beyond Ne. On 1 measured peak cross section of a transition metal's compound, BEB on Hartree–Fock's levels is off by 0.30 Å² (2.0%), but that is too few to judge."], "members": [{"member": "PtBr", "BEB on Hartree–Fock's levels": 10.8, "BEB on G₀W₀'s levels": 12.1}, {"member": "PtBr2", "BEB on Hartree–Fock's levels": 12.3, "BEB on G₀W₀'s levels": 14.7}, {"member": "PtBr3", "BEB on Hartree–Fock's levels": 15.9, "BEB on G₀W₀'s levels": 19.0}, {"member": "PtBr4", "note": "The singlet of PtBr4 lies too close to its triplet to be sure of its spin.", "BEB on Hartree–Fock's levels": 19.4, "BEB on G₀W₀'s levels": 23.6}], "agreement": {"BEB on G₀W₀'s levels against BEB on Hartree–Fock's levels": {"on_each_member's_sign": {"agree": 4, "disagree": 0}, "on_each_pair's_order": {"agree": 6, "disagree": 0}, "mean_difference": 2.75, "mean_absolute_difference_as_percent_of_the_mean_size": 18.8, "mean_absolute_difference_in_changes_between_members_as_percent_of_their_mean_size": 32.0}}}, {"quantity": "the mean static electronic polarisability, in Å³", "methods_and_checks": ["ωB97M-V without its VV10 term, in PySCF, with all electrons in x2c-TZVPPall and diffuse functions. The polarisability is the electronic part alone, from the dipole in small static fields. The check that follows covers only the members that are marked as within it. On 16 measured polarisabilities (of hydrides, halides, three metallocenes and OsO4), ωB97M-V is off by a mean of 0.31 Å³ (3.6%), which passes the limit of 6% that was set beforehand, as do its trends."], "members": [{"member": "PtBr", "ωB97M-V": 9.77}, {"member": "PtBr2", "ωB97M-V": 13.5}, {"member": "PtBr3", "ωB97M-V": 18.2}, {"member": "PtBr4", "note": "The singlet of PtBr4 lies too close to its triplet to be sure of its spin.", "ωB97M-V": 40.0}]}]}